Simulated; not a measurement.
{"formula": "MgRu5Ga6", "space_group": "Immm", "property": "relaxed structure and formation energy", "method": {"name": "r²SCAN", "program": "dft", "known_error": "On alloys and other crystals with few anions or none in our tests, it missed measured formation enthalpies by 0.05 eV per atom and volumes by 1.5% on average. Its competing phases and elements may have used any of our builds. Put on one zero, their energies agreed within 0.13 meV per atom in nine of ten, but about one magnetic run in fifty ended in another state."}, "notes": ["A learned potential took the relaxation's first steps, and DFT finished it. No distortion of lower symmetry was looked for, except any that an order of spins or orbitals brings, so the crystal may be unstable against one.", "The hull is built from a list of measured and predicted phases of these elements, in the same method. Most of those were relaxed by a learned potential and then loosely by DFT, which in a few left the potential's cell as it was.", "In our tests the cohesive energies of 22 transition metals missed by 0.4 eV per atom on average, and a compound carries its elements' errors in proportion.", "The states at the Fermi level are averaged over about 0.1 eV.", "A label such as Ru1 counts that element's sites, in the structure's order.", "The formation energy is relative to hcp Mg, hcp Ru and α-Ga.", "Our list of phases has no other structure of this formula, so none was compared."], "structure": {"cell": {"a": 4.267, "b": 6.152, "c": 12.691}, "sites": [["Mg", "2a", 0, 0, 0], ["Ru", "2d", 0.5, 0, 0.5], ["Ru", "4i", 0, 0, 0.3302], ["Ru", "4j", 0.5, 0, 0.1492], ["Ga", "4h", 0, 0.2217, 0.5], ["Ga", "8l", 0, 0.2646, 0.1753]], "relaxed_in": "r²SCAN", "before_relaxation": {"source": "a calculated one from the Alexandria database", "space_group": "Immm", "cell": {"a": 4.309, "b": 6.22, "c": 12.824}, "sites": [["Mg", "2a", 0, 0, 0], ["Ru", "2d", 0.5, 0, 0.5], ["Ru", "4i", 0, 0, 0.3301], ["Ru", "4j", 0.5, 0, 0.1492], ["Ga", "4h", 0, 0.2225, 0.5], ["Ga", "8l", 0, 0.2641, 0.1752]]}}, "values": {"formation_energy_eV_per_atom": -0.355, "energy_above_hull_meV_per_atom": 0, "cohesive_energy_eV_per_atom": 4.54, "band_gap_eV": 0.0, "states_at_fermi_level_per_eV_per_atom": 0.21, "unenhanced_sommerfeld_coefficient_mJ_per_K2_per_mol_of_atoms": 0.49, "density_g_per_cm3": 9.45, "volume_Å3_per_atom": 13.88, "magnetic_order": "none", "dimensions_of_bonding": 3, "is_polar": false, "nearest_neighbours_Å": {"Ru–Ga": 2.53, "Mg–Ga": 2.74}, "neighbours": {"Mg": "8 Ga (4 at 2.74 and 4 at 2.76 Å) and 6 Ru (4 at 2.85 and 2 at 3.08 Å)", "Ru1": "8 Ga (4 at 2.53 and 4 at 2.65 Å), 4 Ru at 3.03 Å and 2 Mg at 3.08 Å", "Ru2": "8 Ga (4 at 2.55 and 4 at 2.58 Å) and 6 Ru (2 at 3.03, 2 at 3.09 and 2 at 3.13 Å)", "Ru3": "8 Ga (2 at 2.55, 2 at 2.66 and 4 at 2.70 Å), 2 Mg at 2.85 Å and 4 Ru (2 at 3.09 and 2 at 3.13 Å)", "Ga1": "6 Ru (2 at 2.53 and 4 at 2.55 Å), 1 Ga at 2.73 Å and 2 Mg at 2.74 Å", "Ga2": "7 Ru at 2.55 to 2.70 Å, 1 Mg at 2.76 Å and 3 Ga (2 at 2.86 and 1 at 2.90 Å)"}, "lowest_mixture_of_other_formulas": [{"formula": "RuGa2", "space_group": "Fddd", "share_of_atoms": 0.5, "formation_energy_eV_per_atom": -0.439, "structure_is_from": "the Materials Project"}, {"formula": "MgRu2Ga2", "space_group": "P4/mbm", "share_of_atoms": 0.417, "formation_energy_eV_per_atom": -0.324, "structure_is_from": "OQMD"}, {"formula": "Ru", "share_of_atoms": 0.083}], "energy_above_that_mixture_meV_per_atom": -1}, "notes_on_the_results": {"notes": ["The relaxed crystal is itself among the listed phases, one from Alexandria.", "No lower state came from starting with parallel spins."]}, "run_times": {"relaxation_and_ground_state": ["The learned potential PET-MAD, first guess at the structure, which DFT may not use (12 atoms): 15 s on 4 vCPUs (AMD EPYC).", "r²SCAN single point, 4 runs (12 atoms): from 11 s (192 k-points, light settings) to 23 s (540 k-points) on 4 vCPUs (Intel Xeon), summing to 66 s.", "r²SCAN single point (12 atoms, 192 k-points, spin-polarised, light settings): 6 s on 16 vCPUs (AMD EPYC).", "r²SCAN relaxation (12 atoms, 243 k-points, 6 steps): 13 s on 16 vCPUs (AMD EPYC).", "r²SCAN single point with band energies (12 atoms, 243 k-points, bands at 210 k-points): 11 s on 16 vCPUs (AMD EPYC).", "Together these used 13 vCPU-minutes."]}}